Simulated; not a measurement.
{"material": "A free film of cubic (fluorite, Fm-3m) CeO2 with (100) faces, 7 layers of cations thick, at its crystal's own lattice, bare", "series": ["A free film of cubic (fluorite, Fm-3m) CeO2 with (100) faces, at its crystal's own lattice, bare. What changes is the thickness."], "method": "Plane-wave PAW DFT in VASP 6.6.1, with static nuclei and a 600 eV cutoff, on a neutral periodic film of Ce14O28 with 14 Å of vacuum and a dipole correction. It was cut from the crystal's r²SCAN+rVV10 structure (indexed on a cell of 5.427, 5.427 and 5.427 Å at 90.0°, 90.0° and 90.0°), with a face of 5.427 × 5.427 Å at 90.0°. Energies are on a 2×2 k-mesh that is shifted off Γ. Levels are on a 2×2 one with Γ, which can miss a band's edge, and so are HSE06's energies, as differences from r²SCAN+rVV10's. One-shot HSE06 is HSE06's energy and levels on r²SCAN+rVV10's orbitals, without self-consistency. There is no vibrational energy, substrate or electrode. The learned potential PET-MAD, with an electrostatic term of ours, relaxed 156 arrangements of a face on 1 cut between the layers of cations, with the inside held, and then 34 whole films. It also relaxed 3 starts made from the forms that like films take at another thickness or strain, in a smaller cell or in a like compound. With steps from PET-MAD, r²SCAN+rVV10 relaxed 3 structures, and this is the lowest that keeps the phase. The others ended +0.03 and +0.12 eV from it. No larger cell was searched, and no other phase unless this film or a like one fell into it. Every atom was free, with no symmetry. The other functionals' values are single points on that structure and on its crystal's. By our own marks, a film keeps its phase if at most a twentieth of its middle layers' bonds break, as few are new, and as vectors they lie within 0.35 Å of the crystal's on average. A bond that moves by over 1.2 Å counts as broken.", "known_errors": ["r²SCAN+rVV10's bare surface energies, as means over Wulff shapes, against 17 measured on oxides, nearly all by calorimetry on powders: 28% off on average (our mark is 25%), and 7 are too large in size; the changes between them are 79% off (mark 50%), and 37 of 49 go the right way. This missed our marks. The measurements disagree too: monoclinic ZrO2 has 3.45 J/m² by its heat of solution (Radha et al., 2009), and 1.93 by that of adsorbing water (Drazin and Castro, 2015).", "r²SCAN+rVV10's shifts of the outer atoms, against 18 from diffraction on TiO2, Al2O3, MgO and ZnO: 64% off on average (our mark is 40%), and 12 are too large in size; 16 of 18 have the right sign. This missed our marks.", "The crystals' ionisation energies in HSE06, one-shot or self-consistent, against 9 from photoemission on oxides and GaN: 7% off on average (our mark is 10%), and 3 are too large in size; the changes between them are 71% off (mark 50%), and 24 of 27 go the right way. This missed our marks.", "A search with twice the effort, from another seed, found a lower form, by over 0.02 J/m², in 0 of 40 bare films that keep their phase. The largest gain was 0.00 J/m², or 0% of their mean surface energy.", "The records give the forms so found, but a film with no such start may have missed as much.", "In PBEsol, Quantum ESPRESSO's energies for each area differ from VASP's by 1.1% on average, in 82 of our bare films.", "On average over the 20 of our bare CeO2 films that had both, one-shot HSE06 differs from self-consistent HSE06 by 1.1% in the energy for each area, -0.05 eV (-0.7%) in the ionisation energy and +1.02 eV (+32.1%) in the gap."], "thickness_at_the_crystal's_density_nm": 1.9, "r²SCAN+rVV10_phase": "Of the 64 bonds that its middle has as cut, it has broken 0, and it has made 0 new. As vectors they lie 0.08 Å from the crystal's. The coordination there is 7.9. So it keeps its phase.", "energies": {"about": "The film's energy over that of its crystal, for the area of its two faces, so it's their mean.", "surface_energy_J_per_m2": {"r²SCAN+rVV10": 1.924, "r²SCAN": 1.678, "PBEsol": 1.642, "LDA": 1.916, "one-shot HSE06": 1.516, "HSE06": 1.54, "spread_as_percent_of_the_main_value": 21}, "the_compound's_usual_phase": "cubic (fluorite, Fm-3m)", "the_film's_energy_over_that_phase's_crystal_meV_per_cation": {"r²SCAN+rVV10": 505.2, "r²SCAN": 440.7, "PBEsol": 431.2, "LDA": 503.0, "one-shot HSE06": 398.2, "HSE06": 404.5}}, "r²SCAN+rVV10_stress": {"about": "The film's stress beyond its crystal's, as the mean of its two faces. It's positive where a face would shrink, and x is along the cell's first axis.", "surface_stress_N_per_m": {"xx": 1.48, "yy": 1.48, "xy": 0.0}}, "levels_eV": {"the_top's_vacuum_over_the_bottom's": {"r²SCAN+rVV10": 0.0, "r²SCAN": 0.0, "PBEsol": 0.0, "LDA": 0.0, "HSE06": 0.0}, "about_the_edges": "Against the vacuum beside each face. The film's own edges are its last filled and first empty levels, wherever in the film they lie. The crystal's edges are those of the bulk, placed by the mean potential at the middle layers' cations, so they leave out surface states and confinement.", "the_film's_own_edges": {"r²SCAN+rVV10": {"top": {"ionisation_energy": 7.21, "electron_affinity": 5.35}, "bottom": {"ionisation_energy": 7.21, "electron_affinity": 5.35}, "gap": 1.86}, "one-shot HSE06": {"top": {"ionisation_energy": 7.78, "electron_affinity": 3.64}, "bottom": {"ionisation_energy": 7.78, "electron_affinity": 3.64}, "gap": 4.14}, "HSE06": {"top": {"ionisation_energy": 7.88, "electron_affinity": 4.75}, "bottom": {"ionisation_energy": 7.89, "electron_affinity": 4.75}, "gap": 3.13}}, "the_crystal's_edges": {"r²SCAN+rVV10": {"top": {"ionisation_energy": 7.57, "electron_affinity": 5.38}, "bottom": {"ionisation_energy": 7.57, "electron_affinity": 5.38}, "gap": 2.19}, "one-shot HSE06": {"top": {"ionisation_energy": 8.14, "electron_affinity": 3.68}, "bottom": {"ionisation_energy": 8.14, "electron_affinity": 3.68}, "gap": 4.46}, "HSE06": {"top": {"ionisation_energy": 8.3, "electron_affinity": 4.8}, "bottom": {"ionisation_energy": 8.3, "electron_affinity": 4.8}, "gap": 3.51}}}, "r²SCAN+rVV10_structure": {"about": "Coordinations are Hoppe's effective ones, with their weighted bond lengths. An anion's charge is Bader's, with its hydrogens'. A face's anions are those down to 1.2 Å under its outer layer of cations.", "space_group_within_0.05_A": "P-4m2", "its_cut_leaves_two_like_faces": true, "the_crystal": {"coordination": 8.0, "bond_A": 2.35, "bader_charge_e": 2.38, "anions": ["8 O on 4 cations at 2.35 Å, -1.19 e"]}, "layers_of_cations_from_the_top": {"coordination": [5.3, 7.5, 7.9, 7.9, 7.9, 7.5, 5.3], "bond_A": [2.246, 2.337, 2.347, 2.348, 2.347, 2.337, 2.246], "bader_charge_e": [2.32, 2.38, 2.38, 2.38, 2.38, 2.38, 2.32]}, "spacings_between_them_A": [2.747, 2.722, 2.716, 2.716, 2.722, 2.747], "their_changes_from_the_crystal's_percent": [1.2, 0.3, 0.1, 0.1, 0.3, 1.2], "each_face's_anions_and_any_foreign_ones_inside": {"top": ["2 O on 2 cations at 2.17 Å, -1.12 e", "2 O on 4 cations at 2.37 Å, -1.22 e"], "bottom": ["2 O on 2 cations at 2.17 Å, -1.12 e", "2 O on 4 cations at 2.37 Å, -1.22 e"]}, "cell_A": [[5.427, 0.0, 0.0], [0.0, 5.427, 0.0], [0.0, 0.0, 32.4]], "fractional_positions": {"O": "0.2493 0.2494 0.7841; 0.7493 0.7493 0.7841; 0.7498 0.2498 0.7174; 0.2498 0.7499 0.7174; 0.7499 0.7499 0.7039; 0.2499 0.2499 0.7039; 0.2499 0.7500 0.6291; 0.7499 0.2500 0.6291; 0.2499 0.2500 0.6227; 0.7499 0.7500 0.6227; 0.7501 0.2500 0.5439; 0.2501 0.7500 0.5439; 0.7501 0.7500 0.5400; 0.2501 0.2500 0.5400; 0.2502 0.7500 0.4600; 0.7502 0.2500 0.4600; 0.2502 0.2501 0.4561; 0.7502 0.7501 0.4561; 0.7504 0.2500 0.3773; 0.2504 0.7500 0.3773; 0.7504 0.7501 0.3709; 0.2504 0.2501 0.3709; 0.2503 0.7502 0.2961; 0.7503 0.2502 0.2961; 0.2504 0.2501 0.2826; 0.7504 0.7501 0.2826; 0.7511 0.2494 0.2159; 0.2511 0.7494 0.2159", "Ce": "0.4996 0.4997 0.7527; 0.9996 0.9997 0.7527; 0.9999 0.4999 0.6679; 0.4999 0.9999 0.6679; 0.0000 0.0000 0.5838; 0.5000 0.5000 0.5838; 0.0002 0.5000 0.5000; 0.5002 0.0000 0.5000; 0.0003 0.0000 0.4162; 0.5003 0.5000 0.4162; 0.0004 0.5001 0.3321; 0.5004 0.0001 0.3321; 0.0007 0.9998 0.2473; 0.5007 0.4998 0.2473"}}, "run_times": ["a crystal's r²SCAN+rVV10 relaxation in VASP, with steps from PET-MAD (12 atoms): 352 s on 16 vCPUs (AMD EPYC).", "a search of the faces with the learned potential PET-MAD, 2 runs (42 atoms): 173 to 453 s each on 16 vCPUs (Intel Xeon).", "a film's r²SCAN+rVV10 relaxation in VASP, with steps from PET-MAD, 7 runs (42 atoms): 911 to 2,383 s each on 16 vCPUs (AMD EPYC).", "relaxations with the learned potential PET-MAD (42 atoms): 52 s on 8 vCPUs (AMD EPYC).", "a film's single points in VASP, in r²SCAN+rVV10, r²SCAN, PBEsol and the LDA, with Bader's charges by critic2 (42 atoms): 1,737 s on 16 vCPUs (AMD EPYC).", "a film's one-shot HSE06 single point in VASP, after one in r²SCAN+rVV10 (42 atoms): 619 s on 16 vCPUs (AMD EPYC).", "a film's HSE06 single point in VASP, after one in r²SCAN+rVV10 (42 atoms): 4,821 s on 32 vCPUs (AMD EPYC).", "a crystal's single points in VASP, in r²SCAN+rVV10, r²SCAN, PBEsol and the LDA, with Bader's charges by critic2 (12 atoms): 243 s on 8 vCPUs (AMD EPYC).", "a crystal's one-shot HSE06 single point in VASP, after one in r²SCAN+rVV10, 2 runs (12 atoms): 156 to 158 s each on 8 vCPUs (AMD EPYC).", "a crystal's HSE06 single point in VASP, after one in r²SCAN+rVV10 (12 atoms): 1,001 s on 16 vCPUs (AMD EPYC).", "a crystal's single points in VASP, in r²SCAN+rVV10, r²SCAN, PBEsol and the LDA, with Bader's charges by critic2 (12 atoms): 230 s on 16 vCPUs (AMD EPYC).", "a crystal's HSE06 single point in VASP, after one in r²SCAN+rVV10 (12 atoms): 1,043 s on 32 vCPUs (AMD EPYC)."]}